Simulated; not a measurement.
{"formula": "In2Te3", "space_group": "Cm", "property": "band gap", "method": {"name": "HSE06, without phonons or spin–orbit coupling, but for the values that name the coupling", "program": "dft", "known_error": "In our tests on 27 semiconductors to which it gave under 1 eV, HSE06 missed the measured gap by 0.2 eV on average."}, "notes": ["HSE06's band edges were sought on its k-mesh, at points where the ground state's bands lie at or near their edges, and where its own levels pointed to a narrower gap. So a place that symmetry doesn't fix is usually taken from those bands, and is only rough.", "The change that spin–orbit coupling makes to the gap is from HSE06 made self-consistent with it.", "In our tests on 16 gaps under 4 eV, HSE06 with the coupling was 0.2 eV narrower than measured on average, and it can be 1 eV narrower in an ionic crystal.", "Coordinates of k are in the reciprocal axes of the conventional cell."], "caution": "The crystal's structure or ground state is in some doubt; see the notes after the results.", "values": {"band_gap_eV": 0.7, "gap_type": "indirect", "valence_top_at": "near k = (0.26, 0.1, −0.05)", "conduction_bottom_at": "zone-boundary point k = (1, 0, 0)", "least_direct_gap_eV": 1.09, "least_direct_gap_at": "Γ", "band_gap_with_spin_orbit_eV": 0.55, "least_direct_gap_with_spin_orbit_eV": 1.02}, "measured": ["Measured on In2Te3 (sphalerite, high-temperature, F-43m): band gap 1.0 eV (298 K, approximate).", "Measured on In2Te3 (α, F-43m): band gap 1.1 eV (298 K).", "Measured on In2Te3 (α, F-43m): band gap 1.2 eV (0 K).", "Measured on In2Te3 (F-43m): smallest direct gap 1.14 eV (298 K)."], "structure": {"cell": {"a": 7.548, "b": 4.26, "c": 10.319, "beta": 87.28}, "sites": [["In", "2a", 0, 0, 0], ["In", "2a", 0.2747, 0, 0.5891], ["Te", "2a", -0.0414, 0, 0.4523], ["Te", "2a", 0.4959, 0, 0.8009], ["Te", "2a", 0.6729, 0, 0.1419]], "relaxed_in": "r²SCAN+rVV10", "starting_structure": "a calculated one from the Alexandria database"}, "ground_state": {"method": "r²SCAN+rVV10", "program": "dft", "energy_above_hull_meV_per_atom": 39, "band_gap_eV": 0.43, "band_gap_with_spin_orbit_eV": 0.3, "magnetic_order": "none"}, "notes_on_the_results": {"notes": ["The remaining notes are on the crystal's structure and ground state.", "The crystal's relaxation moved far from the starting structure.", "The crystal lies 39 meV per atom above another structure of this formula, one from our own calculations in space group Cc."]}, "run_times": {"this_property": ["HSE06 single point with band energies, 2 runs (5 atoms): 15 s (30 k-points, bands at 4 k-points) and 41 s (98 k-points, bands at 8 k-points) on 16 vCPUs (AMD EPYC).", "HSE06+SOC single point with band energies (5 atoms, 30 k-points, bands at 4 k-points): 63 s on 16 vCPUs (AMD EPYC).", "Together these used 32 vCPU-minutes."]}}